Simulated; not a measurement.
{"formula": "Mn3TiO8", "space_group": "P6_3mc", "property": "magnetic ordering temperature, exchange couplings and magnons", "method": {"name": "r²SCAN+U (U = 1.7 eV on Mn and 1.4 eV on Ti) fit to collinear orders' energies, with a classical Monte Carlo", "program": "The DFT code and UppASD 6.0.2", "known_error": "On oxides and fluorides with a U it was mostly too low, and came within a quarter of the measured ordering temperature for 7 of 9 in our first test but only 1 of 11 in a second, where it gave 0.1 to 2 times the measured one, and it was far too high for a ferromagnetic iodide."}, "notes": ["The couplings are from the energies of collinear orders, with the relaxed crystal held. 18 runs were made, in cells of up to 48 atoms. The k-meshes have 24 to 48 points.", "The Curie–Weiss temperature is much rougher than an ordering temperature, and can have the wrong sign where couplings compete.", "A coupling's neighbours are the number of such pairs that an atom of its first site has, on average.", "With the same couplings, quantum spins S would have mean-field and Curie–Weiss temperatures (S + 1)/S times as large as these classical ones.", "With a U the couplings and magnons may still be too strong. Classical spins order too low, which can hide that in the temperature.", "The remaining notes are on the crystal's structure and ground state.", "In our tests on oxides, the gap in r²SCAN with a U missed measured ones by 0.5 eV on average, and was about as often too wide as too narrow.", "r²SCAN+U can choose the wrong magnetic order, or give one to a crystal that really has none."], "caution": "Some of these results are doubtful; see the notes after them.", "values": {"curie_temperature_K": 47, "mean_field_temperature_K": 115, "curie_weiss_temperature_K": 115, "model_keeps_the_order": true, "magnon_bandwidth_meV": 34, "spin_wave_stiffness_meV_Å2": 15, "exchange_stiffness_pJ_per_m": 0.44, "mean_spins_with_what_they_induce_μB": {"Mn": 3.0}, "chief_couplings": [{"pair": "Mn–Mn", "distance_Å": 2.82, "neighbours": 2, "J_meV": 11.4}, {"pair": "Mn–Mn", "distance_Å": 2.87, "neighbours": 2, "J_meV": 4.1}, {"pair": "Mn–Mn", "distance_Å": 4.76, "neighbours": 4, "J_meV": 0.18}, {"pair": "Mn–Mn", "distance_Å": 4.92, "neighbours": 4, "J_meV": 0.35}, {"pair": "Mn–Mn", "distance_Å": 5.54, "neighbours": 4, "J_meV": 0.3}, {"pair": "Mn–Mn", "distance_Å": 5.69, "neighbours": 4, "J_meV": -1.3}, {"pair": "Mn–Mn", "distance_Å": 5.69, "neighbours": 2, "J_meV": -0.17}, {"pair": "Mn–Mn", "distance_Å": 6.22, "neighbours": 4, "J_meV": 0.17}, {"pair": "Mn–Mn", "distance_Å": 6.22, "neighbours": 4, "J_meV": 0.05}]}, "structure": {"cell": {"a": 5.686, "c": 8.936}, "sites": [["Mn", "6c", 0.1681, 0.8319, 0], ["Ti", "2b", "1/3", "2/3", 0.2821], ["O", "2a", 0, 0, 0.1032], ["O", "2b", "1/3", "2/3", 0.8908], ["O", "6c", 0.1653, 0.8347, 0.3874], ["O", "6c", 0.4805, 0.5195, 0.1206]], "relaxed_in": "r²SCAN+U (U = 1.7 eV on Mn and 1.4 eV on Ti)", "starting_structure": "a calculated one from the Alexandria database"}, "ground_state": {"method": "r²SCAN+U", "program": "dft", "energy_above_hull_meV_per_atom": 49, "magnetic_order": "ferromagnetic"}, "notes_on_the_results": {"notes": ["They are fitted to E = −Σ J e·e over pairs of unit vectors, so a positive J favours parallel spins. There are 11 couplings, out to 7.4 Å, which take in those of longer bonds. Of the couplings, 2 are too small to tell from none, and taken as none. The fit has no separate term for one bond within that reach, at 7.42 Å, so its coupling is either missing or taken in by others. The fit misses the energies by 0.01 meV per spin, where those energies span 23 meV per spin.", "All of one atom's couplings add up to: Mn +29.7 meV.", "In the model this order is stable against every small turn, so no spiral, canting or other order lies lower.", "The magnons are from linear spin-wave theory without anisotropy. Their stiffness is the geometric mean of three principal values that run from 14 to 19 meV Å².", "The remaining notes are on the crystal's structure and ground state.", "Learned potentials relaxed some other structures of this formula and put them higher, and DFT didn't calculate them, so one may still be lower."]}, "run_times": {"this_property": ["r²SCAN+U single point, 15 runs (spin-polarised): from 12 s (24 atoms, 48 k-points) to 43 s (48 atoms, 24 k-points) on 16 vCPUs (AMD EPYC), summing to 6.8 min.", "r²SCAN+U single point, 3 runs (24 atoms, 48 k-points, spin-polarised): 19 to 33 s each on 4 vCPUs (AMD EPYC), summing to 74 s.", "UppASD, classical Heisenberg Monte Carlo temperature scan with the model's ground state and spin waves (6 spins and 90 couplings per cell, supercells of some thousands of spins): 28 s on 16 vCPUs (AMD EPYC).", "Together these used 2.0 vCPU-hours."]}}